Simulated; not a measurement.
{"formula": "C17H14O5S", "space_group": "P-1", "property": "spin–orbit splittings at the band edges", "method": {"name": "r²SCAN with spin–orbit coupling", "program": "dft", "known_error": "In our tests on 11 semiconductors with no atom heavier than tellurium, r²SCAN's split-off energies were typically 5% under the measured ones (in Carrier and Wei, arXiv:cond-mat/0403409), while its gaps are usually too narrow, and its spin splittings have had only one test against measurement (Sakano et al., arXiv:1205.3005)."}, "notes": ["The bands, and so the gap, were made self-consistent with spin–orbit coupling, with no atom moved.", "The crystal has an inversion, which with time reversal keeps every level twofold, so no band's spins are split.", "Coordinates of k are in the reciprocal axes of the conventional cell.", "The remaining notes are on the crystal's structure and ground state.", "In a crystal of molecules, the gap in r²SCAN+rVV10 was typically 35 to 45% narrower than by G₀W₀ in our tests."], "structure": {"cell": {"a": 7.301, "b": 8.019, "c": 13.102, "alpha": 88.87, "beta": 86.56, "gamma": 75.82}, "sites": [["C", "2i", 0.0183, 0.22, 0.3414], ["C", "2i", 0.0116, 0.2803, 0.6291], ["C", "2i", 0.0445, 0.7173, 0.5529], ["C", "2i", 0.0644, 0.2073, 0.5321], ["C", "2i", 0.1166, 0.2223, 0.7135], ["C", "2i", 0.1347, 0.7916, 0.9753], ["C", "2i", 0.1986, 0.5851, 0.5341], ["C", "2i", 0.2231, 0.0674, 0.5225], ["C", "2i", 0.2545, 0.5147, 0.434], ["C", "2i", 0.2521, 0.469, 0.9914], ["C", "2i", 0.2489, 0.6212, 0.9366], ["C", "2i", 0.2744, 0.0868, 0.6992], ["C", "2i", 0.328, 0.0056, 0.6055], ["C", "2i", 0.3513, 0.3107, 0.9529], ["C", "2i", 0.353, 0.6114, 0.8429], ["C", "2i", 0.4477, 0.3053, 0.8575], ["C", "2i", 0.4508, 0.4545, 0.8022], ["H", "2i", 0.0263, 0.0829, 0.3345], ["H", "2i", 0.0012, 0.8294, 0.937], ["H", "2i", 0.0771, 0.7088, 0.7139], ["H", "2i", 0.0762, 0.2829, 0.7873], ["H", "2i", 0.1006, 0.7886, 0.0574], ["H", "2i", 0.1609, 0.2363, 0.3222], ["H", "2i", 0.1766, 0.4746, 0.0656], ["H", "2i", 0.21, 0.892, 0.9597], ["H", "2i", 0.2638, 0.0065, 0.4488], ["H", "2i", 0.2869, 0.5246, 0.5946], ["H", "2i", 0.3542, 0.1938, 0.9963], ["H", "2i", 0.3583, 0.7284, 0.8011], ["H", "2i", 0.4482, 0.8953, 0.5989], ["H", "2i", 0.4709, 0.551, 0.2708], ["O", "2i", 0.1418, 0.5862, 0.355], ["O", "2i", 0.3416, 0.0095, 0.1231], ["O", "2i", 0.3502, 0.8662, 0.2935], ["O", "2i", 0.3886, 0.3959, 0.4111], ["O", "2i", 0.3811, 0.0243, 0.783], ["S", "2i", 0.4412, 0.8934, 0.1969]], "relaxed_in": "r²SCAN+rVV10", "starting_structure": "a measured one from the Crystallography Open Database"}, "values": {"r²SCAN_gap_without_the_coupling_eV": 3.02, "r²SCAN_gap_with_the_coupling_eV": 3.02, "valence_top_at": "near k = (0, 0.5, 0.25)", "conduction_bottom_at": "Γ", "valence_spin_splitting_meV": 0, "valence_spin_splitting_coefficient_α_eV_Å": 0, "conduction_spin_splitting_meV": 0, "conduction_spin_splitting_coefficient_α_eV_Å": 0}, "ground_state": {"method": "r²SCAN+rVV10", "program": "dft", "energy_above_hull_meV_per_atom": 222, "magnetic_order": "none"}, "notes_on_the_results": {"notes": ["Without the coupling, neither edge is a threefold level that lies clear of the other bands, so no split-off energy is given."]}, "run_times": {"this_property": ["r²SCAN single point, 2 runs (74 atoms): 13 s (18 k-points) and 19 s (60 k-points) on 16 vCPUs (AMD EPYC).", "r²SCAN single point with band energies, 3 runs (74 atoms, 18 k-points): from 21 s (bands at 30 k-points) to 85 s (bands at 65 k-points) on 16 vCPUs, summing to 2.4 min.", "r²SCAN+SOC single point with band energies (74 atoms, 18 k-points, with a search for the band edges over many further k-points): 37 s on 16 vCPUs (AMD EPYC).", "Together these used 56 vCPU-minutes."]}}